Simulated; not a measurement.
{"formula": "Cd4Te2SeS", "space_group": "I-42m", "property": "piezoelectric response", "method": {"name": "r²SCAN+rVV10, from the Berry phases and stresses of strained cells, the Born charges and the vibrations at Γ, at 0 K, with the response to a field in r²SCAN", "program": "dft", "known_error": "In our tests of r²SCAN on three crystals like wurtzite, d₃₃ was 2 to 20% from the measured one, and a soft crystal's coefficients, or those whose electrons' and atoms' parts largely cancel, can be much further off."}, "notes": ["The coefficients are the independent ones of one domain, in Voigt's notation, with x along a and y in the plane of a and b. e is for a held strain, and d for a free crystal. Both change sign in the inverted crystal.", "The values leave out spin–orbit coupling.", "The remaining notes are on the crystal's structure and ground state.", "Without spin–orbit coupling, a narrow gap in r²SCAN+rVV10 of a compound of Sb, Te, Hg or Tl can be too wide as well as too narrow.", "With spin–orbit coupling a gap in r²SCAN+rVV10 is usually too narrow, so it needn't be nearer the real one than the gap without."], "caution": "Some of these results are doubtful; see the notes after them.", "values": {"largest_longitudinal_e_C_per_m2": 0.18, "largest_longitudinal_d_pC_per_N": 4.5, "largest_shear_d_pC_per_N": 8.2, "size_of_hydrostatic_d_pC_per_N": 0.0, "largest_longitudinal_g_mV_m_per_N": 49.1, "largest_thickness_coupling_k2_percent": 0.5, "largest_shear_thickness_coupling_k2_percent": 1.4, "largest_clamped_film_e31f_C_per_m2": 0.18, "largest_harvesting_figure_GPa": 0.34, "e_C_per_m2": {"e14": 0.16, "e36": 0.16}, "d_pC_per_N": {"d14": 8.2, "d36": 7.2}, "elastic_constants_GPa": {"C11": 61.5, "C12": 44.8, "C13": 44.1, "C33": 58.9, "C44": 19.3, "C66": 21.5}}, "structure": {"cell": {"a": 6.262, "c": 12.422}, "sites": [["Cd", "8i", 0.2426, 0.2426, 0.3871], ["Te", "4d", 0, 0.5, 0.25], ["Se", "2a", 0, 0, 0], ["S", "2b", 0, 0, 0.5]], "relaxed_in": "r²SCAN+rVV10", "starting_structure": "a calculated one from the Alexandria database"}, "ground_state": {"method": "r²SCAN+rVV10", "program": "dft", "energy_above_hull_meV_per_atom": 26, "magnetic_order": "none"}, "notes_on_the_results": {"notes": ["The longitudinal e is largest in size along (x, y, z) = (0.58, 0.58, 0.58), at +0.18 C/m². Of that, −0.72 comes from the electrons with the atoms held, and +0.90 from the atoms' shifts.", "A plate's most nearly longitudinal thickness vibration has a coupling k² of up to 0.5%, with the plate's normal along (x, y, z) = (0.57, 0.57, 0.59). Along it, the static permittivity with the cell held is 10.3, and the stiffness against stretching is 76 GPa. A shear thickness vibration's k² is up to 1.4%, with the normal along the lattice's [110]. Its motion is along (x, y, z) = (0.00, 0.00, 1.00), with an e of 0.16 C/m² in size and a stiffness at zero field of 19.3 GPa. The static permittivity along that normal is 10.3.", "In a film that its substrate holds in the plane, the transverse coefficient e₃₁,f, which is the charge on its faces for a stretch in the plane, is up to 0.18 C/m² in size, with the film's normal along (x, y, z) = (0.58, 0.58, 0.58). With that normal, e₃₁,f is −0.18 C/m² for any stretch in the plane. Of the −0.18, +0.70 comes from the electrons with the atoms held, and −0.88 from the atoms' shifts, to which the vibration at 149 cm⁻¹ (53% Te and 46% Cd, by kinetic energy) gives −0.46. The harvesting figure e₃₁,f²/ε is up to 0.34 GPa, with the normal along (x, y, z) = (0.58, 0.58, 0.58), where the film's relative permittivity is 10.3.", "In size, the largest longitudinal d is 4.5 pC/N, along (x, y, z) = (0.58, 0.58, 0.58). The largest voltage coefficient g of a plate with electrodes on its faces, which is d over the free crystal's permittivity, both along its normal, is 49.1 mV m/N, along (x, y, z) = (0.58, 0.58, 0.58). The largest shear coefficient of any cut is 8.2 pC/N in size, with the field along a, and the shear in the plane normal to the field. The crystal isn't polar, so an equal pressure on all sides gives no polarisation.", "The electrons' and the atoms' parts largely cancel, so e and the figures that follow from it are rough."]}, "run_times": {"this_property": ["r²SCAN+rVV10 finite-difference Γ-point phonons with their ground state (8 atoms, 5×5×5 k-mesh): 50 s on 16 vCPUs (AMD EPYC).", "r²SCAN DFPT permittivity and Born charges with their ground state (8 atoms, 5×5×5 k-mesh, 9×9×9 k-mesh for the density and further k-points of its own for the field's response): 2.9 min on 4 vCPUs (Intel Xeon 6975P-C).", "r²SCAN+rVV10 single point with Berry-phase polarisation, 4 runs (8 atoms, 8×8×8 k-mesh): 8 to 11 s each on one H100 GPU, summing to 37 s.", "r²SCAN+rVV10 single point with Berry-phase polarisation (8 atoms, 8×8×8 k-mesh): 95 s on 16 vCPUs (AMD EPYC).", "Together these used 50 vCPU-minutes and 37 s of an H100."]}}